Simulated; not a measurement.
{"formula": "Ti8Bi2Te", "space_group": "C2/m", "property": "a calculation that gave no result", "of": {"calculation": "magnetocrystalline anisotropy", "settings": {"functional": "r2SCAN", "self-consistent": false}}, "method": {"name": "magnetocrystalline anisotropy, for the crystal as relaxed in r²SCAN", "program": "dft"}, "notes": ["The remaining notes are on the crystal's structure and ground state.", "r²SCAN can give a metal moments that are too large, or that the real one lacks, and can choose the wrong order."], "caution": "The crystal's structure or ground state is in some doubt; see the notes after the results.", "structure": {"cell": {"a": 16.151, "b": 4.854, "c": 5.292, "beta": 94.7}, "sites": [["Ti", "4i", 0.0875, 0, 0.5297], ["Ti", "4i", 0.1715, 0, 0.1051], ["Ti", "4i", 0.2645, 0, 0.6596], ["Ti", "4i", 0.453, 0, 0.739], ["Bi", "4i", 0.3514, 0, 0.2068], ["Te", "2a", 0, 0, 0]], "relaxed_in": "r²SCAN", "starting_structure": "a calculated one from the Alexandria database"}, "ground_state": {"method": "r²SCAN", "program": "dft", "energy_above_hull_meV_per_atom": 79, "magnetic_order": "ferrimagnetic"}, "notes_on_the_results": {"notes": ["The anisotropy is not settled, since the spins' response to spin–orbit coupling comes out unstable. An unstable response may be the method's fault, or the calculated collinear order may be no minimum.", "The remaining notes are on the crystal's structure and ground state.", "In its magnetic order, a distortion shifts atoms by up to 0.03 Å, which is averaged out in the structure that is given."]}, "run_times": {"this_calculation": ["r²SCAN single point with force-theorem magnetic anisotropy, stopped by an error, 3 runs (11 atoms, 192 k-points, spin-polarised): 96 s to 6.7 min each on 16 vCPUs, summing to 11 min."]}}